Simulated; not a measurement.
{"formula": "K3FeAs2", "space_group": "Ibam", "property": "relaxed structure and formation energy", "method": {"name": "r²SCAN+rVV10", "program": "dft"}, "notes": ["A learned potential took the relaxation's first steps, and DFT finished it. No distortion of lower symmetry was looked for, except any that an order of spins or orbitals brings, so the crystal may be unstable against one.", "The hull is built from a list of measured and predicted phases of these elements, in the same method. Most of those were relaxed by a learned potential and then loosely by DFT, which in a few left the potential's cell as it was.", "In our tests the cohesive energies of 22 transition metals missed by 0.4 eV per atom on average, and a compound carries its elements' errors in proportion.", "A label such as K1 counts that element's sites, in the structure's order.", "The formation energy is relative to bcc K, ferromagnetic bcc Fe and grey As.", "Our list of phases has no other structure of this formula, so none was compared.", "r²SCAN puts the magnetic metals Cr, Fe and Co too low in energy beside many of their compounds, so one that has been made can seem unstable, most of all where that element is among its competing phases. In our tests, the formation energies of CoSb, Co₂P, Zr₂Co, HfCo₂, FeGe, FeSi and Cr₃Si lay about 0.1 to 0.2 eV per atom above measured ones, but those of Pt's alloys with Cr or Fe (CrPt₃, FePt, FePt₃ and Fe₃Pt) lay about as far below.", "Its gap is called direct or indirect in the zone of the magnetic cell, which is twice as large as the crystal's primitive cell and folds its bands.", "r²SCAN's large moments can open a gap in a chalcogenide or pnictide of Fe, Co or Ni that is really a metal, as FeSe is, though a real gap may also be over twice as wide.", "r²SCAN+rVV10 can choose the wrong magnetic order, or give one to a crystal that really has none."], "values": {"formation_energy_eV_per_atom": -0.434, "energy_above_hull_meV_per_atom": 32, "cohesive_energy_eV_per_atom": 2.74, "band_gap_eV": 0.62, "gap_is_direct": false, "least_direct_gap_eV": 0.82, "density_g_per_cm3": 3.02, "volume_Å3_per_atom": 29.61, "magnetic_order": "antiferromagnetic", "kind_of_order_is_decided_in_this_method": true, "net_moment_μB_per_formula_unit": 0.0, "dimensions_of_bonding": 3, "is_polar": false, "nearest_neighbours_Å": {"Fe–As": 2.48, "K–K": 3.17, "K–As": 3.24}, "neighbours": {"K1": "6 K (2 at 3.17 and 4 at 3.82 Å) and 4 As at 3.26 Å", "K2": "4 As (1 at 3.24, 1 at 3.40 and 2 at 3.42 Å), 2 Fe at 3.44 Å and 4 K (2 at 3.80 and 2 at 3.82 Å) [1 more As at 3.92 Å]", "Fe": "4 As at 2.48 Å [FeAs₄ tetrahedron, angles 101 to 116°]", "As": "2 Fe at 2.48 Å (79° apart) and 6 K at 3.24 to 3.42 Å"}, "shortest_distances_of_other_pairs_Å": {"Fe–Fe": 3.17}, "lowest_mixture_of_other_formulas": [{"formula": "K5As4", "space_group": "C2/m", "share_of_atoms": 0.643, "formation_energy_eV_per_atom": -0.586, "structure_is_from": "the Materials Project"}, {"formula": "K3As", "space_group": "P6_3/mmc", "share_of_atoms": 0.191, "formation_energy_eV_per_atom": -0.468, "structure_is_from": "the Materials Project"}, {"formula": "Fe", "share_of_atoms": 0.167}], "energy_above_that_mixture_meV_per_atom": 32}, "structure": {"cell": {"a": 7.812, "b": 14.365, "c": 6.332}, "sites": [["K", "4a", 0, 0, 0.25], ["K", "8j", 0.2045, 0.3189, 0], ["Fe", "4b", 0.5, 0, 0.25], ["As", "8j", 0.1764, 0.5915, 0]], "relaxed_in": "r²SCAN+rVV10", "before_relaxation": {"source": "a calculated one from the Alexandria database", "space_group": "Ibam", "cell": {"a": 8.12, "b": 14.332, "c": 6.371}, "sites": [["K", "4a", 0, 0, 0.25], ["K", "8j", 0.1913, 0.3168, 0], ["Fe", "4b", 0.5, 0, 0.25], ["As", "8j", 0.1715, 0.5839, 0]]}}, "notes_on_the_results": {"notes": ["Through its 4 As, Fe shares edges with 2 Fe. That count leaves out K."], "on_the_method": {"known_error": "On compounds with a large volume per atom in our tests, it missed measured formation enthalpies by 0.06 eV per atom and volumes by 1.7% on average. Its competing phases and elements may have used any of our builds. Put on one zero, their energies agreed within 0.13 meV per atom in nine of ten, but about one magnetic run in fifty ended in another state."}}, "run_times": {"relaxation_and_ground_state": ["The learned potential PET-OMat, first guess at the structure, which DFT may not use (12 atoms): 11 s on 4 vCPUs (AMD EPYC).", "r²SCAN+rVV10 single point, 2 runs (12 atoms): 25 s (32 k-points, spin-polarised) and 30 s (135 k-points, light settings) on 4 vCPUs (Intel Xeon).", "r²SCAN+rVV10 single point, 19 runs (spin-polarised): from 11 s (12 atoms, 135 k-points, light settings) to 55 s (24 atoms, 90 k-points, light settings) on 16 vCPUs, summing to 8.0 min.", "r²SCAN+rVV10 relaxation, 2 runs (spin-polarised): 20 s (12 atoms, 120 k-points, 6 steps) and 34 s (24 atoms, 24 k-points, 5 steps) on 16 vCPUs (Intel Xeon).", "r²SCAN+rVV10 single point, 4 runs (12 atoms, spin-polarised): from 41 s (135 k-points, light settings) to 78 s (256 k-points) on 16 vCPUs (Intel Xeon), summing to 3.6 min.", "r²SCAN+rVV10 single point, 2 runs (12 atoms, 32 k-points, spin-polarised): 1.8 to 2.4 min each on 4 vCPUs (Intel Xeon).", "r²SCAN+rVV10 relaxation, 2 runs (12 atoms, 120 k-points, spin-polarised, 7 steps): 2.5 min each on 16 vCPUs (Intel Xeon).", "r²SCAN+rVV10 single point with band energies, 3 runs (24 atoms, 60 k-points, spin-polarised): from 41 s (bands at 26 k-points) to 62 s (bands at 69 k-points) on 16 vCPUs (Intel Xeon), summing to 2.6 min.", "Together these used 5.7 vCPU-hours."]}}